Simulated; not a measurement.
{"formula": "SrFeB", "space_group": "P4/nmm", "property": "Bader charges", "method": {"name": "r²SCAN+rVV10, with Bader's analysis of the density", "program": "our DFT code", "known_error": "In our tests on over 100 crystals, our DFT code's and VASP's mean charges of an element differed by 0.01 e in the median, and by about 0.3 e at most, in perchlorates, where our DFT code's match a calculation with all the electrons."}, "notes": ["A Bader charge is not an oxidation state: in a salt it's usually smaller, and in an alloy it also counts how the atoms share the space.", "Our own script averages the atoms' charges, and gives any maximum of the density on a bond between two like atoms of a non-metal or metalloid to those atoms.", "Electrons between the atoms, as in an electride, count as an atom's unless the density has a maximum there.", "The remaining notes are on the crystal's structure and ground state.", "r²SCAN puts the magnetic metals Cr, Fe and Co too low in energy beside many of their compounds, so one that has been made can seem unstable, most of all where that element is among its competing phases.", "r²SCAN+rVV10 can give a metal moments that are too large, or that the real one lacks, and can choose the wrong order."], "caution": "Some of these results are doubtful; see the notes after them.", "structure": {"origin_choice": 2, "cell": {"a": 3.699, "c": 8.757}, "sites": [["Sr", "2c", 0.25, 0.25, 0.2887], ["Fe", "2a", 0.75, 0.25, 0], ["B", "2c", 0.25, 0.25, 0.9173]], "relaxed_in": "r²SCAN+rVV10", "starting_structure": "a calculated one from the Alexandria database"}, "values": {"mean_charges_e": {"Sr": null, "Fe": 0.06, "B": -0.91}, "mean_basin_volumes_Å3": {"Sr": 27.6, "Fe": 12.4, "B": 15.4}, "electrons_outside_the_atoms_per_formula_unit": null}, "ground_state": {"method": "r²SCAN+rVV10", "program": "our DFT code", "energy_above_hull_meV_per_atom": 148, "magnetic_order": "antiferromagnetic"}, "notes_on_the_results": {"notes": ["The density has maxima away from the nuclei, whose 0.20 electrons per formula unit belong to no atom.", "Some are so faint that a small change of the density could remove them. Sr has +1.05 e with them and about +0.86 without, so its charge is not settled.", "The basins leave out 8% of the cell, where the density is under 0.001 electrons per bohr³ or belongs to no atom."]}, "run_times": {"this_property": ["Our DFT code, r²SCAN+rVV10 single point with Bader charges (12 atoms, 507 k-points, spin-polarised): 25 s on 16 vCPUs (AMD EPYC)."]}}